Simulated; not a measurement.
{"formula": "Sr4SnTe5", "space_group": "I4/mmm", "property": "Seebeck coefficient against doping and temperature", "of": {"carriers": "holes"}, "method": {"name": "Boltzmann equation at a constant relaxation time, on HSE06's bands with spin–orbit coupling, as our own script fitted them to its levels and r²SCAN's", "program": "The DFT code and BoltzTraP2 26.3.1", "known_error": "In our tests on 16 doped crystals with gaps under 1 eV in r²SCAN, it missed 66 measured coefficients by 20 μV/K in the median, and nine in ten by under 70. Our checks add no k-points between the lines that a note describes, so a value can occasionally be off by several times what they show, above all where many bands cross near an edge, as in a supercell."}, "notes": ["Each mass is that of one parabolic band with as many holes and the same conductivity or Seebeck coefficient.", "While one sign of carrier conducts, the coefficient depends on how the relaxation time changes with energy, and not on its length. The second set of values has scattering in proportion to the density of states, which in doped crystals missed measurements by more, nearly always falling short, and sometimes had the wrong sign.", "Doping only moves the Fermi level in the static crystal's bands, which is crude at 10²¹ per cm³. Phonon drag and polarons are left out, and whether the crystal can be so doped or so heated isn't calculated.", "The remaining notes are on the crystal's structure and ground state.", "Without spin–orbit coupling, a narrow gap in r²SCAN+rVV10 of a compound of Sb, Te, Hg or Tl can be too wide as well as too narrow.", "With spin–orbit coupling a gap in r²SCAN+rVV10 is usually too narrow, so it needn't be nearer the real one than the gap without."], "caution": "Some of these results are doubtful; see the notes after them.", "values": {"net_doping_per_cm3": [1e+18, 1e+19, 1e+20, 1e+21], "seebeck_coefficient_microvolt_per_K": {"300 K": [396, 199, 41, 36], "600 K": [464, 267, 99, 55], "900 K": [520, 330, 161, 66]}, "seebeck_coefficient_with_scattering_by_density_of_states_microvolt_per_K": {"300 K": [384, 185, 19, 48], "600 K": [437, 238, 49, 33], "900 K": [470, 276, 85, 20]}, "seebeck_coefficient_by_axis_microvolt_per_K": {"a": {"300 K": [396, 199, 41, 36], "600 K": [464, 267, 99, 55], "900 K": [520, 330, 161, 66]}, "c": {"300 K": [null, null, null, null], "600 K": [null, null, null, null], "900 K": [null, null, null, null]}}, "conductivity_over_relaxation_time_1e18_per_ohm_m_s": {"300 K": [0.18, 1.7, 13, 77], "600 K": [0.15, 1.5, 12, 72], "900 K": [0.13, 1.2, 10, 66]}, "conductivity_over_relaxation_time_by_axis_1e18_per_ohm_m_s": {"a": {"300 K": [0.26, 2.6, 19, 120], "600 K": [0.23, 2.2, 17, 110], "900 K": [0.19, 1.9, 16, 99]}, "c": {"300 K": [null, null, null, null], "600 K": [null, null, null, null], "900 K": [null, null, null, null]}}, "undoped_seebeck_coefficient_microvolt_per_K": {"600 K": 13, "900 K": -20}, "undoped_seebeck_coefficient_with_scattering_by_density_of_states_microvolt_per_K": {"600 K": 49, "900 K": 37}, "undoped_seebeck_coefficient_by_axis_microvolt_per_K": {"a": {"600 K": 13, "900 K": -20}, "c": {"600 K": null, "900 K": null}}, "undoped_conductivity_over_relaxation_time_1e18_per_ohm_m_s": {"600 K": 0.00029, "900 K": 0.014}, "undoped_conductivity_over_relaxation_time_by_axis_1e18_per_ohm_m_s": {"a": {"600 K": 0.00044, "900 K": 0.021}, "c": {"600 K": null, "900 K": null}}, "undoped_carriers_of_each_sign_per_cm3": {"600 K": 980000000000000.0, "900 K": 5.6e+16}, "fermi_level_below_the_valence_band_top_eV": {"300 K": [-0.07, 0.0, 0.15, 0.45], "600 K": [-0.18, -0.05, 0.13, 0.45], "900 K": [-0.31, -0.13, 0.09, 0.44]}, "conductivity_mass_in_electron_masses": {"300 K": [0.16, 0.16, 0.22, 0.36], "600 K": [0.19, 0.19, 0.24, 0.39], "900 K": [0.22, 0.23, 0.27, 0.43]}, "seebeck_mass_in_electron_masses": {"300 K": [0.47, 0.44, 0.3, 1.2], "600 K": [0.4, 0.39, 0.38, 0.93], "900 K": [0.43, 0.43, 0.49, 0.76]}, "highest_power_factor_over_relaxation_time_1e10_W_per_m_K2_s": {"300 K": 22, "600 K": 35, "900 K": 44}, "doping_at_that_power_factor_per_cm3": {"300 K": 6e+20, "600 K": 6e+20, "900 K": 5e+20}, "seebeck_coefficient_at_that_power_factor_microvolt_per_K": {"300 K": 67, "600 K": 86, "900 K": 104}, "with_a_coefficient_of_at_least_100_microvolt_per_K": {"highest_power_factor_over_relaxation_time_1e10_W_per_m_K2_s": {"300 K": 6.9, "600 K": 13}, "doping_at_that_power_factor_per_cm3": {"300 K": 1e+19, "600 K": 3e+19}, "seebeck_coefficient_at_that_power_factor_microvolt_per_K": {"300 K": 173, "600 K": 167}}, "gap_of_these_bands_eV": 1.07}, "structure": {"cell": {"a": 4.669, "c": 33.121}, "sites": [["Sr", "4e", 0, 0, 0.1994], ["Sr", "4e", 0, 0, 0.4011], ["Sn", "2a", 0, 0, 0], ["Te", "2b", 0, 0, 0.5], ["Te", "4e", 0, 0, 0.0978], ["Te", "4e", 0, 0, 0.3002]], "relaxed_in": "r²SCAN+rVV10", "starting_structure": "a calculated one from the Alexandria database"}, "ground_state": {"method": "r²SCAN+rVV10", "program": "dft", "energy_above_hull_meV_per_atom": 20, "magnetic_order": "none"}, "notes_on_the_results": {"notes": ["The bands are r²SCAN's, corrected by a fit to HSE06's own levels at 36 k-points. Near the edges the fit misses a point that is left out of it by about 1 meV, on average.", "The bands have a gap of 1.07 eV, against a gap of 0.89 eV in r²SCAN with spin–orbit coupling.", "The sums count the calculated bands' states within 1.2 eV of the band edges, with BoltzTraP2's limit on the Fermi function's argument (fd._FD_XMAX) set to 60. For the second set, our script finds the mean squared velocity at each energy in bins of 0.005 meV, on up to eight randomly shifted k-meshes.", "BoltzTraP2 interpolated the bands from 572 k-points that symmetry leaves distinct, and misses further points near the edges by about 1 meV. The crystal's lattice planes lie up to 16.6 Å apart, so each k-point near a band edge was put on a line of 16 across the zone, at right angles to those planes. As a check, the sums were repeated with lines of half as many, and with a Fourier series that is smoother from one line to the next, each time with other random shifts. That changes the given tables of Seebeck coefficients and conductivities by 4% or less, with a coefficient's size taken as at least 86 μV/K and at most 500. Any that it changes by over 5%, or doesn't give, is null, as is an axis's coefficient wherever its conductivity is. So is any mass or power factor that rests on one, or itself changes by over 10%, or whose best doping isn't settled. The values along an axis are null wherever it conducts under 2% as well as the best, since the fit's errors of a few meV can exceed the bands' own dispersion along it.", "The undoped values hang on the gap, and the coefficient above all on the assumption that electrons and holes have the same relaxation time. At 900 K the two sets disagree even in its sign, so the bands alone don't settle it. At 600 and 900 K they hold only for a perfect crystal, since a real one's defects can outnumber so few carriers. At 300 K so few carriers cross the gap that they aren't given.", "The values without an axis are for grains of all orientations side by side. It can conduct under 5% as well along c as it does at best, so the coefficient there is of little use, and a few carriers of the other sign can set it.", "The highest power factor is sought among the dopings of 10¹⁷ to 10²¹ per cm³ that give the coefficient the carriers' own sign, and leave the Fermi level within 0.5 eV of the gap. At 300 and 600 K its coefficient is under 100 μV/K in size, so the carriers' own conduction of heat would leave a poor thermoelectric."]}, "run_times": {"this_property": ["r²SCAN single point, 2 runs (10 atoms): 11 s (25 k-points) and 19 s (128 k-points) on 4 vCPUs (AMD EPYC).", "r²SCAN single point with band energies, 2 runs (10 atoms, 25 k-points): 13 s (bands at 14 k-points) and 25 s (bands at 50 k-points) on 4 vCPUs (AMD EPYC).", "r²SCAN+SOC single point with band energies, 6 runs (10 atoms, 25 k-points): from 16 s (bands at 6 k-points) to 52 s (bands at 99 k-points) on 16 vCPUs, summing to 3.7 min.", "Gaussian-process model of a hybrid's correction to the bands, 3 runs: 1 s each on 4 vCPUs (Intel Xeon), summing to 3 s.", "HSE06+SOC single point with band energies, 4 runs (10 atoms, 25 k-points, light settings): from 95 s (bands at 6 k-points) to 2.6 min (bands at 9 k-points) on 32 vCPUs (Intel Xeon), summing to 7.7 min.", "r²SCAN+SOC single point with band energies, 3 runs (10 atoms, 25 k-points): from 73 s (bands at 108 k-points) to 1.7 min (bands at 109 k-points) on 16 vCPUs (Intel Xeon), summing to 4.3 min.", "BoltzTraP2, band interpolation and Boltzmann transport, 3 runs (10 atoms, 7 bands): from 15 s (368 irreducible k-points) to 21 s (572 irreducible k-points) on 4 vCPUs (Intel Xeon), summing to 51 s.", "Together these used 6.4 vCPU-hours."]}}